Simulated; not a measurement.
{"what": "The passage of one HF molecule from the gas through graphene with a four-atom hole (one C and its three neighbours).", "series": ["Gases through graphene with a four-atom hole (one C and its three neighbours) (the gas changes)", "HF through openings in graphene (the opening changes)"], "method": "Plane-wave PAW DFT in VASP 6.6.1, with Gaussian smearing of 0.05 eV, and a correction of the energy for the cell's dipole. Structures, and every value that names no other method, are from r²SCAN+rVV10 on a shifted 2×2 k-mesh, at its own lattice constant. Structures, paths and vibrations are on quicker settings (450 eV, coarser grids and softer datasets), and the values under energies are single points at 500 eV. At each minimum and top the next lower total moment was tried too. So was the next higher, if the free guest and the empty sheet have that much, if moments were opposed, or if the gap for turning a spin was under 1.2 eV. Where a low-lying state had two or more unpaired electrons on separate atoms, one start with those opposed was tried as well. The values of HSE06+D3(BJ), rev-vdW-DF2, RPBE+D3(0) are single points at those structures, from r²SCAN+rVV10's lowest spin state and any of another total within 0.4 eV, and not their own minima or saddles. D3 is added by the library dftd3, with no three-body term. Each value under energies includes the change that r²SCAN+rVV10 gave on a shifted 4×4 k-mesh. The periodic cell is neutral, with one guest, and the sheet free-standing, with no substrate or field. Spin is collinear, with no spin–orbit coupling. Energies are static, with no zero-point or thermal terms, except where they say so.", "search": "The learned potential PET-MAD-S 1.6 proposed the structures. It relaxed the gas from 36 random places and turns within the sheet, each at a fixed height and within 2.7 Å of the defect's middle, and from ten above it. From 3 of the lowest of those in which the gas and the sheet stayed whole, it pulled the gas out to both sides, which gave 3 whole ways through. r²SCAN+rVV10 followed the lowest from end to end, by our own optimiser: each image was relaxed across the path, with a spring to its proposed place, and the saddles of any highest humps were then converged with no spring. A saddle's order was tested only in the gas's own vibrations. Minima were relaxed in r²SCAN+rVV10 with every atom free and the cell fixed. No way was tried on which the gas comes out in pieces or changes atoms with the sheet, and reactions weren't searched for, so a lower route or minimum may exist.", "lab_check": "This kind missed four of its five marks against measurements, in r²SCAN+rVV10, one of them only for want of two rates. The barriers out of bilayer silica's cage for Ar, Kr and Xe are 1% under, 11% over and 22% over those that we infer from release temperatures on Ru (Zhong et al., Adv. Funct. Mater. 29, 1806583), so their rise from Ar to Xe is 57% too steep. Ten wells on graphene are 19% deeper in all than values scaled from graphite's, and neon's twice as deep. Three wells' heights are within 4%. Of twelve measured limits on rates through perfect sheets, ten are met, and for two we have no rate. We found no measured barrier for a known vacancy, boundary or hole, so those are unchecked.", "known_errors": "The search can miss a lower path or minimum. Eight random cases were searched again, harder and from another seed: seven gave the same within 2 meV, and one a top 16% higher. In cells 1.8 times as large, three cases on graphene and h-BN had tops and wells within 7%. The other functionals are at the main one's lattice constant, so part of their spread is strain. In graphene and h-BN, RPBE gains about 0.8 eV for each Å by which the sheet's bonds lengthen in all, which can be most of a low barrier, and rev-vdW-DF2 a third of that. On the chalcogenides that turns the relaxations' noise into up to 0.01 eV, or all of helium's well. ", "definitions": "Energies count from the free, relaxed gas and the empty sheet, unless they say otherwise. The path runs from above the sheet to below it. A height is that of the gas's centre of mass over the sheet's middle plane, as that lies about the opening. A well is a minimum in which the gas is whole, and none of its atoms lies within 1.2 times their covalent radii's sum of one of the sheet's. A minimum that fails that test counts as bonded, but for a noble gas's. The energy that is simply called the well's is that of the lowest before the path's first hump, or where the faces are alike, of any deeper one after its last, whose mirror image would come first. One within the opening is any between the first and last humps, and can lie outside the sheet. The contacts are the shortest, and the tightest for the atoms' covalent radii, and needn't be whole shells. An element's widening is the mean move, away from the gas and within the sheet's plane, of its atom that is nearest to the gas and any up to 0.3 Å further. A tilt is the angle of the line from its F to its H from the upward normal.", "empty_sheet": {"cell": "C68", "lattice_constant_A": 2.456, "faces_are_alike": true, "widest_straight_channel_radius_to_the_nuclei_A": 2.25, "buckling_A": 0.0, "cell_moment_muB": {"r²SCAN+rVV10": 1.0, "HSE06+D3(BJ)": 1.0, "rev-vdW-DF2": 0.01, "RPBE+D3(0)": 0.01}, "about_the_moments": "On the finer k-mesh r²SCAN+rVV10 gives the cell 1.22 μB, so these moments come partly from the coarser one.", "about": "It was relaxed from the lowest form that an earlier search, in our DFT code, had found from starts near the plain cut. One whose atoms have hopped to other sites could be lower.", "largest_move_as_the_opening_relaxed_A": 0.43}, "free_gas": {"bonds_A": ["F–H 0.928"], "moment_muB": 0}, "outcome": "In r²SCAN+rVV10 the cell's moment at the top isn't that of the empty sheet and the free gas, so the top and any rate assume that the spin changes freely on the way.", "energies": {"top_over_the_free_gas_eV": {"r²SCAN+rVV10": 1.83, "HSE06+D3(BJ)": 2.04, "rev-vdW-DF2": 2.15, "RPBE+D3(0)": 2.59}, "well_over_the_free_gas_eV": {"r²SCAN+rVV10": -0.216, "HSE06+D3(BJ)": -0.164, "rev-vdW-DF2": -0.177, "RPBE+D3(0)": -0.166}, "top_over_the_well_eV": {"r²SCAN+rVV10": 2.04, "HSE06+D3(BJ)": 2.2, "rev-vdW-DF2": 2.33, "RPBE+D3(0)": 2.76}}, "agreement": {"top_over_the_free_gas": "The 4 functionals span 0.76 eV (42% of r²SCAN+rVV10's value), and agree on the sign.", "well_over_the_free_gas": "The 4 functionals span 0.052 eV (24% of r²SCAN+rVV10's value), and agree on the sign."}, "the_gas's_vibrations_per_cm": {"about": "Harmonic, with the sheet held still, and negative where imaginary. Those under about 100 are within the noise.", "free": [4121], "at_the_top": [333, 368, 442, 931, 3114], "along_the_path": -232}, "what_zero_point_energy_would_add_to_the_top_eV": 0.066, "rates": {"about": "Passages a second through one opening, from the gas at 1 bar, by harmonic transition-state theory with no tunnelling: the prefactor times exp(−top/kT). The prefactor has the ideal gas's free energy, and its vibrations and zero-point energy, free and at the top, with the sheet held still and soft or imaginary modes taken as at least 50 cm⁻¹. It counts one saddle, however many alike there are, and assumes that the opening is empty, so it's rough, by a factor of ten or more. A method whose rate would exceed that at which the gas arrives at the channel is left out.", "at_25_C": {"the_gas's_entropy_J_per_mol_K": 174, "log10_of_arrivals_per_s": 8.7, "log10_of_the_prefactor_per_s": 4.4, "log10_of_the_rate_per_s": {"r²SCAN+rVV10": -26.6, "HSE06+D3(BJ)": -30.1, "rev-vdW-DF2": -32.0, "RPBE+D3(0)": -39.4}, "spread_in_decades": 12.8}, "at_400_C": {"the_gas's_entropy_J_per_mol_K": 198, "log10_of_arrivals_per_s": 8.6, "log10_of_the_prefactor_per_s": 4.7, "log10_of_the_rate_per_s": {"r²SCAN+rVV10": -9.0, "HSE06+D3(BJ)": -10.6, "rev-vdW-DF2": -11.4, "RPBE+D3(0)": -14.7}, "spread_in_decades": 5.7}}, "well_before_the_top": {"height_A": 2.5, "from_the_axis_A": 0.46, "tilt_degrees": 134, "own_bonds_A": ["F–H 0.938"], "closest_contacts_A": ["H to C 2.25", "H to C 2.33"], "bader_charge_e": -0.04, "largest_move_of_a_sheet_atom_A": 0.01, "cell_moment_muB": {"r²SCAN+rVV10": 1.0, "HSE06+D3(BJ)": 1.0, "rev-vdW-DF2": 0.0, "RPBE+D3(0)": 0.01}}, "top_of_the_path": {"height_A": 0.0, "from_the_axis_A": 0.02, "tilt_degrees": 90, "own_bonds_A": ["F–H 0.966"], "closest_contacts_A": ["H to C 1.63", "H to C 1.63"], "bader_charge_e": -0.14, "widening_A": {"C": 0.15}, "largest_move_of_a_sheet_atom_A": 0.25, "cell_moment_muB": {"r²SCAN+rVV10": 2.0, "HSE06+D3(BJ)": 2.0, "rev-vdW-DF2": 0.85, "RPBE+D3(0)": 0.95}, "about_the_moments": "On the finer k-mesh r²SCAN+rVV10 gives the cell 1.75 μB, so these moments come partly from the coarser one.", "energy_of_deforming_the_sheet_alone_eV": 0.56}, "path": {"about": "In r²SCAN+rVV10 on the quicker settings and the coarser mesh, with the smearing's entropy. Here energies count from the first image, in which the gas is already near the sheet, at about -0.10 eV from the free gas. The images include the saddles that were climbed. The others are only roughly relaxed, on springs, and can lie a few per cent over those. Of two humps that mirror each other only one was climbed.", "images_height_A": [3.54, 3.01, 2.45, 1.93, 1.38, 0.85, 0.0, -0.84, -1.37, -1.91, -2.47, -3.01, -3.54], "images_eV": [0.0, -0.07, -0.12, -0.06, 0.32, 1.11, 1.91, 1.13, 0.33, -0.06, -0.12, -0.06, 0.01], "images_tilt_degrees": [136, 137, 130, 114, 107, 104, 90, 75, 75, 66, 53, 51, 53], "images_cell_moment_muB": [1.0, 1.0, 1.0, 1.0, 1.0, 1.1, 2.0, 1.1, 1.0, 1.0, 1.0, 1.0, 1.0], "saddles": [{"height_A": 0.0, "eV": 1.91}]}, "structures": {"about": "Cartesian positions in Å, from r²SCAN+rVV10, of the guest and then of 24 of the sheet's atoms about its way.", "cell": [[14.737, 0.0, 0.0], [-7.368, 12.762, 0.0], [0.0, 0.0, 14.0]], "empty": ["C -0.87 2.08 0.00", "C -1.16 3.49 0.00", "C 2.44 -4.19 0.00", "C 1.37 -1.79 0.00", "C 2.45 -2.76 0.00", "C 2.23 -0.29 0.00", "C 3.61 -0.74 0.00", "C 0.87 2.08 0.00", "C 2.08 1.20 0.00", "C 0.00 4.28 0.00", "C 1.16 3.50 0.00", "C 3.71 -2.14 0.00", "C 4.84 -0.02 0.00", "C 3.50 2.02 0.00", "C -3.61 -0.74 0.00", "C -2.44 -4.19 0.00", "C -3.71 -2.14 0.00", "C -2.45 -2.76 0.00", "C -2.24 -0.29 0.00", "C -3.50 2.02 0.00", "C -2.09 1.21 0.00", "C 0.00 -4.04 0.00", "C -1.37 -1.79 0.00", "C 0.00 -2.41 0.00"], "well_before_the_top": ["F -0.05 0.42 2.53", "H -0.10 1.09 1.88", "C -0.87 2.08 0.00", "C -1.16 3.50 0.01", "C 2.44 -4.19 0.00", "C 1.37 -1.79 0.00", "C 2.44 -2.76 0.00", "C 2.24 -0.29 0.00", "C 3.61 -0.74 0.00", "C 0.87 2.08 0.00", "C 2.09 1.20 0.00", "C 0.00 4.28 0.01", "C 1.16 3.50 0.00", "C 3.71 -2.14 0.00", "C 4.85 -0.02 0.00", "C 3.50 2.02 0.00", "C -3.61 -0.74 0.00", "C -2.44 -4.19 0.00", "C -3.71 -2.14 0.00", "C -2.45 -2.76 0.00", "C -2.24 -0.28 0.00", "C -3.50 2.02 0.00", "C -2.09 1.20 -0.01", "C 0.00 -4.04 0.00", "C -1.37 -1.79 0.00", "C 0.00 -2.41 0.00"], "top_of_the_path": ["F 0.00 -0.03 0.00", "H 0.00 0.94 0.00", "C -1.11 2.13 0.00", "C -1.20 3.52 0.00", "C 2.44 -4.20 0.00", "C 1.38 -1.86 0.00", "C 2.46 -2.78 0.00", "C 2.34 -0.26 0.00", "C 3.66 -0.75 0.00", "C 1.11 2.13 0.00", "C 2.25 1.24 0.00", "C 0.00 4.27 0.00", "C 1.20 3.52 0.00", "C 3.73 -2.15 0.00", "C 4.89 -0.02 0.00", "C 3.58 2.04 0.00", "C -3.66 -0.75 0.00", "C -2.44 -4.20 0.00", "C -3.73 -2.15 0.00", "C -2.46 -2.78 0.00", "C -2.34 -0.26 0.00", "C -3.57 2.04 0.00", "C -2.25 1.24 0.00", "C 0.00 -4.05 0.00", "C -1.38 -1.86 0.00", "C 0.00 -2.47 0.00"]}, "run_times": ["r²SCAN+rVV10 relaxations of the perfect sheet's unit in VASP, at eight lattice constants (2 atoms): 292 s on 8 vCPUs (AMD EPYC).", "r²SCAN+rVV10 relaxation in VASP, with any trials of other spin states, 4 runs (68 to 70 atoms): 4,294 to 9,210 s each on 16 vCPUs (AMD EPYC, Intel Xeon).", "r²SCAN+rVV10 relaxation in VASP, with any trials of other spin states (2 atoms): 159 s on 8 vCPUs (Intel Xeon).", "a search for resting places and paths, by the learned potential PET-MAD-S 1.6 (70 atoms): 422 s on 8 vCPUs (Intel Xeon).", "r²SCAN+rVV10 relaxation of one image across its path, in VASP, 14 runs (70 atoms): 553 to 5,078 s each on 16 vCPUs (AMD EPYC, Intel Xeon).", "r²SCAN+rVV10 search for a saddle in VASP, with the guest's vibrations and any trials of other spin states there (70 atoms): 11,828 s on 16 vCPUs (AMD EPYC).", "single points in VASP, with any trials of other spin states, by r²SCAN+rVV10, rev-vdW-DF2, RPBE+D3(0), 3 runs (68 to 70 atoms): 9,181 to 28,708 s each on 16 vCPUs (AMD EPYC, Intel Xeon).", "single points in VASP, with any trials of other spin states, by r²SCAN+rVV10, HSE06+D3(BJ), 3 runs (68 to 70 atoms): 8,887 to 29,585 s each on 32 vCPUs (AMD EPYC, Intel Xeon).", "single points in VASP, with any trials of other spin states, by r²SCAN+rVV10 (68 atoms): 7,682 s on 16 vCPUs (AMD EPYC).", "the guest's vibrations by finite differences, in r²SCAN+rVV10, in VASP (2 atoms): 469 s on 8 vCPUs (AMD EPYC).", "single points in VASP, with any trials of other spin states, by r²SCAN+rVV10, rev-vdW-DF2, RPBE+D3(0) (2 atoms): 163 s on 8 vCPUs (AMD EPYC).", "single points in VASP, with any trials of other spin states, by r²SCAN+rVV10, HSE06+D3(BJ) (2 atoms): 154 s on 8 vCPUs (AMD EPYC).", "single points in VASP, with any trials of other spin states, by r²SCAN+rVV10 (2 atoms): 62 s on 8 vCPUs (AMD EPYC)."]}